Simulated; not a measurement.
{"formula": "CrPd3", "space_group": "I4/mmm", "property": "altermagnetism and spin splitting", "method": {"name": "r²SCAN", "program": "dft", "known_error": "Its classing of a given order agreed with a second analysis for all 137 antiferromagnets in our tests, so it is as sure as the calculated order and structure."}, "notes": ["The remaining notes are on the crystal's structure and ground state.", "r²SCAN puts the magnetic metals Cr, Fe and Co too low in energy beside many of their compounds, so one that has been made can seem unstable, most of all where that element is among its competing phases.", "r²SCAN can give a metal moments that are too large, or that the real one lacks, and can choose the wrong order."], "values": {"is_altermagnet": false, "largest_spin_moment_within_a_sphere_μB": 3.39}, "structure": {"cell": {"a": 3.887, "c": 15.626}, "sites": [["Cr", "4e", 0, 0, 0.1252], ["Pd", "4c", 0, 0.5, 0], ["Pd", "4d", 0, 0.5, 0.25], ["Pd", "4e", 0, 0, 0.3752]], "relaxed_in": "r²SCAN", "starting_structure": "a guess, made by putting other elements into another crystal's structure, and relaxing or resizing it with learned potentials"}, "ground_state": {"method": "r²SCAN", "program": "dft", "energy_above_hull_meV_per_atom": 7, "magnetic_order": "antiferromagnetic"}, "notes_on_the_results": {"notes": ["In the calculated order, spins are opposed in all of the Cr–Cr pairs at 3.89 Å and in all at 3.91 Å. The real crystal's pattern can be another.", "It isn't an altermagnet, since a translation takes one spin's atoms to the other's, which makes the two spins' bands the same at every k-point. None of the orders that were searched is one.", "The remaining notes are on the crystal's structure and ground state.", "The crystal lies 7 meV per atom above another structure of this formula, one from the Materials Project in space group Pm-3m."]}}